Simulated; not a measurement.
{"formula": "HfSn(BO3)2", "space_group": "R-3", "property": "dielectric response", "method": {"name": "r²SCAN perturbation theory, at 0 K", "program": "dft", "known_error": "In our tests against measurements, in r²SCAN, electronic permittivities under 5, in transition metals' compounds, were typically 10% off (4 crystals), and static ones over 40 were from 6 to 130% too high, the largest worst (8, mostly measured at room temperature)."}, "notes": ["The indices and the reflectance, at normal incidence, hold well below the gap and above the vibrations, and the polarisability is by Clausius and Mossotti's relation. A single permittivity is a mean over directions, and the single index and the reflectance follow from the mean electronic permittivity. The principal indices are listed lowest first, and the birefringence is their spread.", "Tensors have x along a and y in the plane of a and b, and a Born tensor is that of the atom at its site's listed position, with a row for each direction of the field.", "The listed frequencies are harmonic, at Γ and transverse, with each degenerate set given once. Stability away from Γ wasn't calculated.", "The values leave out spin–orbit coupling.", "The remaining notes are on the crystal's structure and ground state.", "The gap in r²SCAN is typically 20 to 30% too narrow, by our tests."], "values": {"static_permittivity": 73.8, "electronic_permittivity": 4.12, "ionic_permittivity": 69.7, "refractive_index": 2.03, "principal_refractive_indices": [1.97, 2.059, 2.059], "birefringence": 0.089, "reflectance_below_the_gap": 0.116, "electronic_polarisability_Å3_per_formula_unit": 14.7, "static_permittivity_tensor": [[47.0, 0, 0], [0, 47.0, 0], [0, 0, 127]], "electronic_permittivity_tensor": [[4.24, 0, 0], [0, 4.24, 0], [0, 0, 3.88]], "born_charges_e": [{"site": "Hf", "mean": 5.58, "tensor": [[5.49, 0.13, 0], [-0.13, 5.49, 0], [0, 0, 5.76]]}, {"site": "Sn", "mean": 3.66, "tensor": [[3.54, -0.06, 0], [0.06, 3.54, 0], [0, 0, 3.9]]}, {"site": "B", "mean": 2.43, "tensor": [[3.33, -0.17, 0], [0.17, 3.33, 0], [0, 0, 0.62]]}, {"site": "O", "mean": -2.35, "tensor": [[-2.67, -0.45, -0.94], [-0.54, -2.56, 0.41], [-0.91, 0.37, -1.82]]}], "infrared_active_frequencies_cm-1": [51, 58, 155, 166, 246, 261, 594, 703, 966, 1214], "permittivity_that_each_adds": [39.6, 22.2, 0.29, 2.0, 1.2, 3.59, 0.09, 0.14, 0.02, 0.68], "other_optical_frequencies_cm-1": [177, 228, 379, 422, 626, 728, 994, 1245], "highest_polar_longitudinal_frequency_cm-1": 1364}, "structure": {"cell": {"a": 5.029, "c": 16.495}, "sites": [["Hf", "3a", 0, 0, 0], ["Sn", "3b", 0, 0, 0.5], ["B", "6c", 0, 0, 0.2599], ["O", "18f", 0.0368, 0.4246, 0.4076]], "relaxed_in": "r²SCAN", "starting_structure": "a guess, made by putting other elements into a structure that a learned potential had relaxed, and scaling its cell"}, "ground_state": {"method": "r²SCAN", "program": "dft", "energy_above_hull_meV_per_atom": 68, "magnetic_order": "none"}, "notes_on_the_results": {"notes": ["Of the 69.7 that the ions add to the mean permittivity, 39.6 comes from the vibration at 51 cm⁻¹ (kinetic energy 57% Sn and 35% O) and 22.2 from that at 58 cm⁻¹ (69% Sn, 16% O and 13% Hf). The polar vibrations' mean frequency, weighted by what each adds and taken over inverse squares, is 57 cm⁻¹.", "The lowest optical vibration's kinetic energy is 57% Sn and 35% O, and the highest one's 74% B and 26% O.", "The structure's symmetry forbids piezoelectricity."]}, "run_times": {"this_property": ["r²SCAN DFPT Γ-point phonons, permittivity and Born charges with their ground state (10 atoms, 81 k-points, further k-points of its own for the field's response): 9 s on 16 vCPUs (AMD EPYC)."]}}